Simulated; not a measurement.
{"formula": "Tl2NpBr6", "space_group": "P-31m", "property": "Bader charges", "method": {"name": "r²SCAN+rVV10, with Bader's analysis of the density", "program": "our DFT code", "known_error": "In our tests on over 100 crystals, our DFT code's and VASP's mean charges of an element differed by 0.01 e in the median, and by about 0.3 e at most, in perchlorates, where our DFT code's match a calculation with all the electrons."}, "notes": ["A Bader charge is not an oxidation state: in a salt it's usually smaller, and in an alloy it also counts how the atoms share the space.", "Our own script averages the atoms' charges, and gives any maximum of the density on a bond between two like atoms of a non-metal or metalloid to those atoms.", "The values leave out spin–orbit coupling.", "The remaining notes are on the crystal's structure and ground state.", "A partly filled 5f shell has several states in r²SCAN, and a calculation can end in one that is up to 0.1 eV per atom above the lowest, with another gap and another ranking of the magnetic orders.", "The ground state's moments on neptunium are the spins alone, without the orbital moments that spin–orbit coupling brings. The real moments on neptunium, and their order, may be quite different, or they may vanish.", "r²SCAN puts the filled 5f levels of neptunium too high and the empty ones too low, so the real gap may be much wider than r²SCAN's, as it was by 1.5 to 2 eV in our tests of three dioxides. The ground state leaves out spin–orbit coupling, which may narrow its gap.", "r²SCAN+rVV10 can choose the wrong magnetic order, or give one to a crystal that really has none."], "caution": "The crystal's structure or ground state is in some doubt; see the notes after the results.", "values": {"mean_charges_e": {"Tl": 0.7, "Np": 2.13, "Br": -0.59}, "mean_basin_volumes_Å3": {"Tl": 33.2, "Np": 19.6, "Br": 39.9}}, "structure": {"cell": {"a": 7.977, "c": 6.314}, "sites": [["Tl", "2c", "1/3", "2/3", 0], ["Np", "1a", 0, 0, 0], ["Br", "6k", 0.2849, 0, 0.2511]], "relaxed_in": "r²SCAN+rVV10", "starting_structure": "a calculated one, made by putting other elements into a structure from the Materials Project or the Crystallography Open Database and relaxing it with the learned potential PET-OMat"}, "ground_state": {"method": "r²SCAN+rVV10", "program": "our DFT code", "energy_above_hull_meV_per_atom": 53, "magnetic_order": "ferromagnetic", "kind_of_order_is_decided_in_this_method": false}, "notes_on_the_results": {"notes": ["The basins leave out 6% of the cell, where the density is under 0.001 electrons per bohr³.", "The remaining notes are on the crystal's structure and ground state.", "The crystal lies 53 meV per atom above another structure of this formula, one from Alexandria in space group P2_1/c.", "The magnetic order is undecided, since the states that were compared may fill their orbitals differently."]}, "run_times": {"this_property": ["Our DFT code, r²SCAN+rVV10 single point with Bader charges (9 atoms, 150 k-points, spin-polarised): 27 s on 16 vCPUs (AMD EPYC)."]}}